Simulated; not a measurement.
{"formula": "SrMg10Ag2", "space_group": "Fmmm", "property": "electric field gradients and quadrupole couplings", "method": {"name": "r²SCAN", "program": "dft", "known_error": "In our tests on 74 crystals, 83 quadrupole couplings of various elements lay typically 10% from the measured ones, and within 25% four times in five, though small ones can be far off."}, "notes": ["The gradients are for atoms at rest. Vzz is the tensor's principal value of largest size. A coupling is the size of eQVzz/h, for the isotope's tabulated quadrupole moment Q (Stone, IAEA, INDC(NDS)-0833, 2021). A site's number counts its element's sites in the structure's order."], "caution": "Some of these results are doubtful; see the notes after them.", "values": {"sites": {"Sr": {"Vzz_1e21_V_per_m2": null}, "Mg1": {"Vzz_1e21_V_per_m2": 0.33, "asymmetry": 0.74, "Vzz_axis": "along b", "isotope": "25Mg", "quadrupole_coupling_size_MHz": 1.59, "highest_NQR_line_MHz": 0.44}, "Mg2": {"Vzz_1e21_V_per_m2": -0.82, "asymmetry": 0.74, "Vzz_axis": "at 30° to its shortest bond (to Ag)", "isotope": "25Mg", "quadrupole_coupling_size_MHz": 3.96, "highest_NQR_line_MHz": 1.09}, "Mg3": {"Vzz_1e21_V_per_m2": -0.39, "asymmetry": 0.24, "Vzz_axis": "at 32° to its shortest bond (to Ag)", "isotope": "25Mg", "quadrupole_coupling_size_MHz": 1.88, "highest_NQR_line_MHz": 0.556}, "Ag": {"Vzz_1e21_V_per_m2": -3.76, "asymmetry": 0.34}}}, "structure": {"cell": {"a": 5.764, "b": 14.523, "c": 14.405}, "sites": [["Sr", "4a", 0, 0, 0], ["Mg", "8d", 0.25, 0, 0.25], ["Mg", "16m", 0, 0.1144, 0.3947], ["Mg", "16m", 0, 0.181, 0.1697], ["Ag", "8e", 0.25, 0.25, 0]], "relaxed_in": "r²SCAN", "starting_structure": "a calculated one from the Alexandria database"}, "ground_state": {"method": "r²SCAN", "program": "dft", "energy_above_hull_meV_per_atom": 23, "magnetic_order": "none"}, "notes_on_the_results": {"notes": ["In 10²¹ V/m², Vzz comes out as +0.67 (asymmetry 1.00) at Sr. That isn't given as a value, since it changes much with the k-points.", "At Mg1, a coarser mesh of k-points changes the gradient by 15%.", "At Mg2, a coarser mesh of k-points changes the gradient by 6%.", "At Mg3, a coarser mesh of k-points changes the gradient by 9%.", "At Ag, a coarser mesh of k-points may change the gradient by up to a quarter, or by 0.04 × 10²¹ V/m² where it is small.", "Where the asymmetry is near 1, Vzz's sign and axis say little."]}, "run_times": {"this_property": ["r²SCAN single point with electric field gradients, 2 runs (13 atoms): 12 s (320 k-points) and 21 s (768 k-points) on 16 vCPUs (AMD EPYC)."]}}